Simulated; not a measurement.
{"formula": "Cs3HgSn4", "space_group": "Pmmn", "property": "relaxed structure and formation energy", "method": {"name": "r²SCAN", "program": "our DFT code", "known_error": "On alloys and other crystals with few anions or none in our tests, it missed measured formation enthalpies by 0.05 eV per atom and volumes by 1.5% on average. Its competing phases and elements may have used any of our builds. Put on one zero, their energies agreed within 0.13 meV per atom in nine of ten, but about one magnetic run in fifty ended in another state."}, "notes": ["A learned potential took the relaxation's first steps, and DFT finished it. No distortion of lower symmetry was looked for, except any that an order of spins or orbitals brings, so the crystal may be unstable against one.", "The values with spin–orbit coupling rest on a further run, with no atom moved. All the others leave it out. In our tests on six compounds, our DFT code and VASP differed by 0.01 eV per atom on average in the coupling's effect on the formation energy.", "The hull is built from a list of measured and predicted phases of these elements, in the same method. Most of those were relaxed by a learned potential and then loosely by DFT, which in a few left the potential's cell as it was.", "The states at the Fermi level are averaged over about 0.1 eV.", "A label such as Cs1 counts that element's sites, in the structure's order.", "Our list of phases has no other structure of this formula, so none was compared.", "r²SCAN puts grey tin, the reference for Sn, about 0.1 eV per atom too far below white tin, the metal (against the real difference in Mehl et al., arXiv:2010.07168). So a metal's formation energy can be about 0.1 eV too high for each Sn atom, as our fit to measured intermetallics also finds, with a wide scatter. That changes its energy above the hull only where elemental Sn is a competing phase."], "values": {"formation_energy_eV_per_atom": -0.329, "energy_above_hull_meV_per_atom": 22, "cohesive_energy_eV_per_atom": 2.27, "band_gap_eV": 0.0, "states_at_fermi_level_per_eV_per_atom": 0.39, "unenhanced_sommerfeld_coefficient_mJ_per_K2_per_mol_of_atoms": 0.91, "density_g_per_cm3": 5.02, "volume_Å3_per_atom": 44.42, "magnetic_order": "none", "formation_energy_with_spin_orbit_eV_per_atom": -0.343, "band_gap_with_spin_orbit_eV": 0.0, "states_at_fermi_level_with_spin_orbit_per_eV_per_atom": 0.37, "dimensions_of_bonding": 3, "is_polar": false, "nearest_neighbours_Å": {"Hg–Sn": 2.88, "Cs–Hg": 3.85}, "neighbours": {"Cs1": "2 Hg at 3.88 Å, 8 Sn (2 at 3.94, 2 at 4.05 and 4 at 4.44 Å) and 2 Cs at 4.26 Å", "Cs2": "1 Hg at 3.85 Å, 8 Sn at 3.88 to 4.31 Å and 3 Cs (1 at 4.26 and 2 at 4.41 Å)", "Hg": "4 Sn (2 at 2.88 and 2 at 2.92 Å) and 4 Cs (2 at 3.85 and 2 at 3.88 Å)", "Sn1": "1 Hg at 2.88 Å, 2 Sn at 2.94 Å and 6 Cs at 3.88 to 4.44 Å [1 more Sn at 3.39 Å]", "Sn2": "1 Hg at 2.92 Å, 3 Sn (2 at 2.94 and 1 at 3.13 Å) and 6 Cs at 3.94 to 4.31 Å"}, "lowest_mixture_of_other_formulas": [{"formula": "CsSn", "space_group": "P-43n", "share_of_atoms": 0.622, "formation_energy_eV_per_atom": -0.419, "structure_is_from": "the Materials Project"}, {"formula": "Cs4Hg2Sn21", "space_group": "Ama2", "share_of_atoms": 0.243, "formation_energy_eV_per_atom": -0.235, "structure_is_from": "the Materials Project"}, {"formula": "Cs5Hg19", "space_group": "I4/m", "share_of_atoms": 0.135, "formation_energy_eV_per_atom": -0.252, "structure_is_from": "the Materials Project"}], "energy_above_that_mixture_meV_per_atom": 22}, "structure": {"origin_choice": 2, "cell": {"a": 7.599, "b": 14.128, "c": 6.621}, "sites": [["Cs", "2a", 0.25, 0.25, 0.0683], ["Cs", "4e", 0.25, 0.0141, 0.667], ["Hg", "2b", 0.25, 0.75, 0.8131], ["Sn", "4e", 0.25, 0.6301, 0.1656], ["Sn", "4f", 0.5438, 0.25, 0.5584]], "relaxed_in": "r²SCAN", "before_relaxation": {"source": "a guess, made by putting other elements into another crystal's structure, and relaxing or resizing it with learned potentials", "space_group": "Pmmn", "origin_choice": 2, "cell": {"a": 7.439, "b": 14.047, "c": 6.806}, "sites": [["Cs", "2a", 0.25, 0.25, 0.0614], ["Cs", "4e", 0.25, 0.0103, 0.6665], ["Hg", "2b", 0.25, 0.75, 0.8024], ["Sn", "4e", 0.25, 0.6353, 0.1695], ["Sn", "4f", 0.5314, 0.25, 0.558]]}}, "notes_on_the_results": {"notes": ["The formation energy is relative to bcc Cs, solid Hg and grey Sn.", "The relaxed crystal is itself among the listed phases, one built by analogy with a form of Cs₃ZnSn₄.", "No moments survive from a start with parallel spins."]}, "run_times": {"relaxation_and_ground_state": ["The learned potential PET-MAD, first guess at the structure, which DFT may not use (16 atoms): 8 s on 4 vCPUs (AMD EPYC).", "Our DFT code, r²SCAN single point, 2 runs (16 atoms): 34 s (18 k-points, spin-polarised) and 35 s (48 k-points, light settings) on 4 vCPUs (Intel Xeon).", "Our DFT code, r²SCAN single point (16 atoms, 48 k-points, spin-polarised, light settings): 11 s on 16 vCPUs (AMD EPYC).", "Our DFT code, r²SCAN relaxation, 2 runs (16 atoms): 71 s (144 k-points, 7 steps) and 1.7 min (72 k-points, 16 steps) on 16 vCPUs (Intel Xeon).", "Our DFT code, r²SCAN single point with band energies (16 atoms, 64 k-points, bands at 85 k-points): 17 s on 16 vCPUs (AMD EPYC).", "Our DFT code, r²SCAN single point with density of states (16 atoms, 24 k-points, 192-point k-mesh for the density of states): 14 s on 16 vCPUs (AMD EPYC).", "Our DFT code, r²SCAN+SOC single point with density of states (16 atoms, 24 k-points, 192-point k-mesh for the density of states): 77 s on 16 vCPUs (Intel Xeon).", "Together these used 83 vCPU-minutes."]}}